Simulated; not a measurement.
{"material": "amorphous SiO₂/largely crystalline HfO₂ with an oxide layer of 75% La and 25% Hg", "family": "dipole layers between amorphous silica and largely crystalline hafnia", "design": {"dopant": "La", "codopant": "Hg", "share": 25}, "added_cations_1e14_per_cm2": {"Hg": 1.81, "La": 5.44}, "method": "Learned potentials made this structure. NEP89 quenched the two films, and PET-MAD relaxed them, and then, with every mass set to 25 u, melted the middle of the stack at 5000 K, held it at 3200 K for 4.5 ps, cooled it to 1400 K in 9 ps and then to 100 K, and relaxed it. r²SCAN at 500 eV (PAW, Γ point, dipole correction) then relaxed it for up to 12 steps, towards 0.12 eV/Å. Atoms tagged 0 stayed where the potentials put them, and those tagged 2 moved as one body. The undoped stacks' and crystalline oxides' values were calculated beforehand in the DFT code, with the same PAW files. A threshold shift is the vacuum step of a blank, which is the same stack with a layer of HfO₂, less this stack's.", "check_against_measurements": "This method missed its check: for six elements, differences between mean shifts were 0.32 V off, where 0.25 was allowed and predicting no change gives 0.44. That supports a large change's direction, and not its size. The other quantities are unchecked. No measured shift was compared for Hg.", "limits": "There is no silicon channel, gate metal or fixed charge, and the layer was put at the interface by hand. The potentials have no explicit long-range electrostatics. PET-MAD's energies favour large dipoles more than r²SCAN's do, so it probably exaggerates differences between layers. The slab's free faces can set its gap. The melt's height is fixed by an assumed volume for each oxide, which the added thickness mostly repeats.", "note": "This is one small glass. Its step scatters from glass to glass by 0.6 to 1.2 V, depending on the layer, so only the mean of many is a prediction. A state's shares are as the DFT code divides it among the atoms, and another division would give other shares.", "zero_of_the_shifts": "The blank only adds HfO₂ to HfO₂, which should shift nothing, yet its vacuum step lies 0.26 ± 0.05 V from that of the stack with no layer, for an unknown cause. So the zero of these shifts is unsure by about that much, and those from the blank were mostly more negative than the measured ones.", "threshold_shift_of_all_cells_V": {"mean": -0.756, "standard_error": 0.068, "cells": 102, "mean_from_the_stack_with_no_layer": -0.483}, "r2SCAN": {"vacuum_step_hafnia_less_silica_eV": -0.717, "slab_gap_eV": 2.526, "highest_filled_state_shares": {"O": 0.95, "Si": 0.0, "Hf": 0.05, "La": 0.0, "Hg": 0.0}, "lowest_empty_state_shares": {"O": 0.45, "Si": 0.04, "Hf": 0.01, "La": 0.02, "Hg": 0.49}, "threshold_shift_V": -0.079, "largest_force_left_eV_per_angstrom": 0.348, "dopants": {"Hg": {"effective_coordination_number": 2.5, "oxygen_bond_angstrom": 2.074, "share_of_its_oxygens_on_Si": 0.8, "share_of_its_oxygens_on_Hf": 0.2}, "La": {"effective_coordination_number": 5.62, "oxygen_bond_angstrom": 2.462, "share_of_its_oxygens_on_Si": 0.58, "share_of_its_oxygens_on_Hf": 0.64}}, "Si_O_Si_bridges": 38, "oxygens_on_one_Si": 20, "O_O_bonds": 0}, "structure_from_the_learned_potentials": {"cell_angstrom": [10.5, 10.5, 29.0], "elements": "O Si O O Si O O O Si O O O Si Si O O Si O O Si Si Si O O O O O O O Si Si O O Si O Si Si O Si O O O O O O O Si O O Si O Si O Si O Si O O O Si O O O Si O O Si Si O O O O O O Hf O O Hf O Hf O Hf O O Hf O O O O O O Hf O O Hf Hf O O Hf O Hf O O O O O O Hf Hf Hf O Hf O Hf Hf O Hf O O O O Hf O O O Hf Hf O O Hf O O O Hf O O Hf O O O Hf O O O La O O O O O La Hg La O La O La La O O O O Hg", "tags": "1110100111100111100000000110110111001101000010001111101001101001000010112221222212112121221121211111221121111122211211221122122112221211122212211111111111111111111", "positions_angstrom": [[8.929, 6.096, 11.958], [8.697, 6.244, 13.557], [5.847, 6.002, 9.003], [5.727, 4.44, 7.119], [6.802, 1.031, 14.691], [9.86, 3.636, 5.719], [4.069, 10.345, 7.458], [7.395, 7.732, 10.091], [1.378, 9.985, 14.141], [6.924, 3.848, 9.475], [5.954, 2.389, 14.577], [3.89, 1.062, 5.115], [5.192, 7.603, 5.903], [6.046, 0.943, 10.797], [1.915, 3.983, 9.269], [3.062, 6.177, 9.194], [1.558, 5.57, 9.008], [2.062, 2.992, 5.468], [9.553, 6.292, 5.877], [6.739, 4.906, 8.277], [4.602, 10.347, 5.912], [10.162, 10.208, 6.345], [0.714, 2.523, 7.655], [4.682, 3.587, 5.031], [3.867, 2.398, 7.374], [7.519, 7.351, 13.916], [2.424, 2.826, 11.662], [0.279, 1.008, 5.548], [8.846, 2.18, 8.814], [8.49, 8.637, 9.23], [3.622, 2.554, 5.754], [0.418, 5.852, 10.151], [5.494, 7.839, 12.154], [5.994, 8.305, 10.696], [6.201, 0.14, 6.08], [4.479, 6.776, 8.747], [10.099, 5.087, 11.365], [0.623, 1.742, 10.07], [4.22, 1.172, 8.4], [3.058, 1.44, 9.486], [7.399, 4.626, 5.143], [4.439, 8.884, 5.205], [8.222, 4.952, 7.59], [5.248, 6.187, 5.109], [5.592, 1.183, 9.233], [1.017, 6.368, 7.585], [5.783, 4.693, 5.526], [9.318, 7.638, 8.213], [0.471, 4.638, 12.61], [1.528, 3.236, 16.689], [7.671, 0.538, 13.446], [2.069, 2.567, 10.131], [2.57, 0.6, 14.137], [8.778, 4.847, 6.044], [6.412, 9.87, 10.958], [7.301, 9.563, 6.583], [8.658, 9.953, 5.804], [1.953, 8.651, 13.436], [0.102, 0.213, 13.445], [10.303, 7.266, 6.969], [7.396, 1.844, 10.989], [10.142, 0.188, 7.899], [4.367, 7.405, 7.274], [8.122, 2.934, 10.04], [7.586, 9.566, 8.185], [0.325, 8.695, 6.315], [10.347, 1.604, 8.667], [0.586, 2.57, 6.04], [9.237, 3.815, 10.798], [6.732, 8.081, 6.18], [9.312, 9.404, 10.357], [4.747, 8.101, 9.687], [8.808, 9.474, 21.954], [5.309, 6.751, 22.154], [1.81, 8.225, 23.539], [8.786, 7.072, 19.381], [3.551, 1.83, 23.963], [0.056, 0.389, 22.433], [5.302, 4.222, 21.957], [0.056, 5.638, 22.44], [0.389, 5.613, 20.134], [5.311, 8.225, 23.544], [6.405, 7.81, 16.8], [3.379, 2.948, 19.855], [7.057, 0.387, 22.44], [3.364, 5.518, 20.28], [7.055, 1.827, 23.968], [7.201, 0.606, 20.373], [0.059, 9.52, 23.907], [1.807, 6.751, 22.152], [5.238, 5.579, 18.171], [9.613, 5.341, 18.476], [1.806, 1.501, 22.147], [9.017, 0.337, 18.268], [8.803, 2.974, 23.544], [4.695, 6.734, 16.44], [5.555, 2.849, 18.513], [1.538, 4.103, 15.313], [7.143, 9.979, 16.977], [8.726, 8.983, 16.296], [1.803, 2.973, 23.541], [7.062, 9.521, 23.917], [2.821, 6.953, 17.269], [5.959, 10.174, 15.209], [3.559, 7.081, 23.963], [3.939, 7.553, 14.805], [0.173, 2.719, 20.212], [5.031, 4.336, 19.747], [3.816, 1.505, 18.453], [8.407, 7.054, 15.966], [0.056, 1.826, 23.964], [3.557, 5.638, 22.438], [8.808, 6.752, 22.152], [5.55, 9.842, 19.849], [1.628, 3.945, 19.925], [8.806, 1.504, 22.151], [0.516, 10.47, 17.298], [7.777, 5.732, 17.449], [3.561, 9.523, 23.915], [0.06, 7.079, 23.968], [0.37, 8.797, 18.624], [8.959, 1.844, 19.764], [5.314, 9.472, 21.958], [5.307, 1.5, 22.154], [8.655, 3.475, 18.6], [8.81, 8.225, 23.541], [7.056, 5.636, 22.442], [0.964, 4.19, 17.948], [7.285, 8.985, 18.924], [3.556, 0.387, 22.437], [7.047, 4.269, 23.918], [1.813, 9.472, 21.954], [3.843, 0.294, 20.238], [5.303, 2.975, 23.543], [4.924, 7.999, 19.4], [10.237, 0.253, 20.401], [6.745, 6.914, 18.864], [8.798, 4.224, 21.96], [7.061, 7.077, 23.969], [1.804, 4.222, 21.958], [9.224, 9.151, 19.667], [0.049, 4.269, 23.914], [3.552, 4.272, 23.915], [5.299, 5.172, 15.488], [1.093, 2.575, 13.508], [8.412, 5.134, 14.694], [0.583, 1.893, 16.517], [10.163, 6.392, 16.831], [6.706, 5.497, 20.307], [9.903, 7.195, 14.196], [2.463, 7.708, 19.344], [4.961, 3.283, 12.595], [1.491, 6.797, 15.176], [0.997, 9.448, 15.665], [6.689, 3.656, 16.54], [3.018, 2.763, 17.104], [8.867, 9.362, 12.629], [4.316, 9.447, 13.557], [2.278, 0.228, 18.035], [5.374, 0.169, 18.009], [4.949, 1.197, 11.934], [7.627, 1.278, 16.121], [5.398, 5.789, 13.073]]}, "structure_after_r2SCAN": {"cell_angstrom": [10.5, 10.5, 29.0], "elements": "O Si O O Si O O O Si O O O Si Si O O Si O O Si Si Si O O O O O O O Si Si O O Si O Si Si O Si O O O O O O O Si O O Si O Si O Si O Si O O O Si O O O Si O O Si Si O O O O O O Hf O O Hf O Hf O Hf O O Hf O O O O O O Hf O O Hf Hf O O Hf O Hf O O O O O O Hf Hf Hf O Hf O Hf Hf O Hf O O O O Hf O O O Hf Hf O O Hf O O O Hf O O Hf O O O Hf O O O La O O O O O La Hg La O La O La La O O O O Hg", "tags": "1110100111100111100000000110110111001101000010001111101001101001000010112221222212112121221121211111221121111122211211221122122112221211122212211111111111111111111", "positions_angstrom": [[8.904, 6.277, 11.831], [8.815, 6.798, 13.356], [5.827, 5.972, 9.035], [5.727, 4.44, 7.119], [6.86, 1.746, 14.393], [9.86, 3.636, 5.719], [4.069, 10.345, 7.458], [7.449, 7.705, 10.013], [1.64, 10.476, 14.014], [6.873, 3.796, 9.446], [5.879, 3.049, 14.141], [3.89, 1.062, 5.115], [5.192, 7.603, 5.903], [6.093, 0.857, 10.704], [1.943, 4.018, 9.243], [3.051, 6.224, 9.224], [1.558, 5.602, 8.987], [2.062, 2.992, 5.468], [9.553, 6.292, 5.877], [6.739, 4.906, 8.277], [4.602, 10.347, 5.912], [10.162, 10.208, 6.345], [0.714, 2.523, 7.655], [4.682, 3.587, 5.031], [3.867, 2.398, 7.374], [7.776, 8.074, 13.601], [2.509, 3.021, 11.667], [0.279, 1.008, 5.548], [8.879, 2.239, 8.768], [8.52, 8.662, 9.205], [3.622, 2.554, 5.754], [0.367, 5.861, 10.068], [5.454, 7.533, 11.972], [6.056, 8.197, 10.638], [6.201, 0.14, 6.08], [4.479, 6.776, 8.747], [9.99, 5.186, 11.272], [0.66, 1.804, 10.074], [4.22, 1.172, 8.4], [3.124, 1.507, 9.548], [7.399, 4.626, 5.143], [4.439, 8.884, 5.205], [8.222, 4.952, 7.59], [5.248, 6.187, 5.109], [5.625, 1.074, 9.165], [1.017, 6.368, 7.585], [5.783, 4.693, 5.526], [9.318, 7.638, 8.213], [0.389, 4.788, 12.513], [1.821, 3.957, 16.512], [7.976, 1.378, 13.328], [2.105, 2.639, 10.122], [2.824, 1.091, 13.956], [8.778, 4.847, 6.044], [6.379, 9.768, 11.081], [7.301, 9.563, 6.583], [8.658, 9.953, 5.804], [2.182, 9.131, 13.307], [0.322, 0.655, 13.355], [10.303, 7.266, 6.969], [7.482, 1.687, 10.833], [10.142, 0.188, 7.899], [4.367, 7.405, 7.274], [8.105, 2.927, 9.996], [7.586, 9.566, 8.185], [0.325, 8.695, 6.315], [10.347, 1.604, 8.667], [0.586, 2.57, 6.04], [9.126, 3.879, 10.799], [6.732, 8.081, 6.18], [9.296, 9.513, 10.306], [4.799, 8.143, 9.624], [9.194, 10.194, 21.721], [5.694, 7.471, 21.921], [2.195, 8.945, 23.306], [9.091, 7.851, 19.205], [3.936, 2.55, 23.73], [0.441, 1.109, 22.2], [5.688, 4.942, 21.724], [0.441, 6.358, 22.207], [0.782, 6.412, 19.898], [5.697, 8.944, 23.311], [6.619, 8.502, 16.54], [3.733, 3.653, 19.69], [7.442, 1.107, 22.208], [3.744, 6.236, 20.051], [7.44, 2.547, 23.735], [7.629, 1.203, 20.124], [0.444, 10.24, 23.674], [2.192, 7.471, 21.918], [5.631, 6.186, 17.959], [9.946, 6.115, 18.305], [2.191, 2.221, 21.914], [9.368, 1.113, 18.001], [9.188, 3.694, 23.311], [4.873, 7.419, 16.488], [5.912, 3.507, 18.37], [1.826, 4.778, 15.109], [7.315, 10.661, 16.661], [8.893, 9.737, 15.862], [2.189, 3.693, 23.308], [7.448, 10.241, 23.684], [3.057, 7.658, 17.262], [6.113, 10.827, 14.858], [3.944, 7.801, 23.73], [4.137, 8.026, 14.764], [0.562, 3.503, 19.936], [5.387, 5.01, 19.595], [4.127, 2.201, 18.29], [8.679, 7.777, 15.733], [0.441, 2.546, 23.731], [3.942, 6.358, 22.205], [9.193, 7.471, 21.92], [5.902, 10.528, 19.616], [2.027, 4.73, 19.683], [9.191, 2.224, 21.918], [0.838, 11.148, 17.154], [8.102, 6.499, 17.263], [3.946, 10.243, 23.682], [0.446, 7.798, 23.735], [0.637, 9.538, 18.468], [9.359, 2.602, 19.559], [5.7, 10.192, 21.725], [5.692, 2.22, 21.921], [8.984, 4.245, 18.363], [9.195, 8.945, 23.308], [7.442, 6.356, 22.209], [1.246, 4.952, 17.71], [7.59, 9.71, 18.576], [3.942, 1.107, 22.204], [7.432, 4.989, 23.685], [2.198, 10.192, 21.721], [4.196, 0.977, 20.019], [5.688, 3.695, 23.31], [5.257, 8.692, 19.139], [10.6, 1.02, 20.144], [7.087, 7.628, 18.676], [9.183, 4.944, 21.727], [7.446, 7.797, 23.736], [2.189, 4.942, 21.724], [9.459, 9.956, 19.481], [0.434, 4.989, 23.681], [3.937, 4.992, 23.682], [5.431, 5.71, 15.428], [0.946, 2.995, 13.661], [8.382, 5.82, 14.584], [0.888, 2.607, 16.239], [10.418, 7.176, 16.636], [7.082, 6.201, 20.079], [10.124, 7.617, 13.939], [2.678, 8.509, 19.359], [4.295, 3.082, 12.82], [1.739, 7.404, 15.091], [1.291, 10.024, 15.562], [7.075, 4.379, 16.515], [3.292, 3.501, 16.984], [8.952, 9.981, 12.534], [4.502, 9.787, 13.288], [2.585, 0.964, 17.855], [5.644, 0.853, 17.77], [5.011, 1.166, 11.822], [7.576, 2.076, 15.861], [5.581, 6.264, 13.51]]}, "run_times": ["melt and quench of 2 cells with the learned potential PET-MAD, 64 runs (163 atoms): 2,840 to 6,545 s each on 4 vCPUs (AMD EPYC, Intel Xeon).", "r²SCAN relaxation, 112 runs (163 atoms): 130 to 1,193 s each on 16 vCPUs (AMD EPYC, Intel Xeon).", "HSE06 single point, 4 runs (163 atoms): 837 to 1,008 s each on 16 vCPUs (Intel Xeon)."]}